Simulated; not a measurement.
{"formula": "CsKReS4", "space_group": "P2_1/m", "property": "magnetic ground state among collinear orders", "method": {"name": "r²SCAN+rVV10", "program": "dft", "known_error": "On metals with no moment on V to Ni or in an f shell in our tests, it told rightly whether a magnet has a net moment or is an antiferromagnet in 4 of 7, gave moments to 7 of 18 that have no magnetic order, and made weak magnets' moments several times too large. Its competing phases and elements may have used any of our builds. Put on one zero, their energies agreed within 0.13 meV per atom in nine of ten, but about one magnetic run in fifty ended in another state."}, "notes": ["The moments are spins alone, and a site's is that within a sphere whose radius is about 0.4 of its atom's shortest bond.", "A label such as S1 counts that element's sites, in the structure's order.", "The values with spin–orbit coupling rest on a further run, with no atom moved and the spins started along c. All the others leave it out.", "The polarisation is averaged over about 0.1 eV.", "The magnetic orders were compared without spin–orbit coupling, which is strong on Re, and can change which is lowest.", "r²SCAN+rVV10 can give a metal moments that are too large, or that the real one lacks, and can choose the wrong order."], "caution": "Some of these results are doubtful; see the notes after them.", "values": {"magnetic_order": "ferromagnetic", "kind_of_order_is_decided_in_this_method": false, "net_moment_μB_per_formula_unit": 1.0, "magnetisation_T": 0.056, "site_moments_μB": {"Re": 0.45, "S1": 0.03, "S2": 0.03}, "spin_polarisation_at_fermi_level_percent": 100, "whole_band_gap_of_the_insulating_spin_eV": 1.94, "with_spin_orbit": {"sizes_of_spin_moments_μB": {"Re": 0.43}, "net_spin_moment_μB_per_formula_unit": 0.97}, "without_it_on_the_same_k_points": {"sizes_of_spin_moments_μB": {"Re": 0.45}, "net_spin_moment_μB_per_formula_unit": 1.0}, "list_of_orders": [{"order": "parallel spins", "energy_meV_per_magnetic_atom": 0}, {"order": "spins opposed in none of the Re–Re pairs at 6.04 Å, all at 6.26 Å and none at 6.44 Å", "energy_meV_per_magnetic_atom": 3.2}, {"order": "spins opposed in half of the Re–Re pairs at 6.04 Å, half at 6.26 Å and 1/4 at 6.44 Å", "energy_meV_per_magnetic_atom": 7.5}, {"order": "spins opposed in all of the Re–Re pairs at 6.04 Å, none at 6.26 Å and half at 6.44 Å", "energy_meV_per_magnetic_atom": 13.4}]}, "structure": {"cell": {"a": 6.438, "b": 6.889, "c": 9.738, "beta": 107.21}, "sites": [["Cs", "2e", 0.2308, 0.25, 0.1099], ["K", "2e", 0.8012, 0.25, 0.5096], ["Re", "2e", 0.3787, 0.25, 0.7191], ["S", "2e", 0.2952, 0.25, 0.4839], ["S", "2e", 0.7288, 0.25, 0.8166], ["S", "4f", 0.2369, 0.5049, 0.786]], "relaxed_in": "r²SCAN+rVV10", "starting_structure": "a calculated one from the Alexandria database"}, "ground_state": {"method": "r²SCAN+rVV10", "program": "dft", "energy_above_hull_meV_per_atom": 17}, "notes_on_the_results": {"notes": ["By their coarse meshes of k-points, the list's energies can be several meV off.", "The magnetic order is undecided, since the lowest states are too close to rank with confidence. One of them has opposed spins and no net moment, and the values are for another.", "This is the lowest state found from 12 collinear starts. The list's distances and energies, per Re, are from rougher runs with fewer k-points, on the structure relaxed from parallel spins. With the full k-points, and relaxed only where that promised a gain, the best other state lies 3.8 meV per Re higher. The list leaves out further states, from +16.1 up.", "It is a half-metal, with its gap in the minority spin."]}}